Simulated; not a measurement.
{"formula": "Ca4AgAu3", "space_group": "Pmm2", "property": "plasma frequency and Fermi velocity", "method": {"name": "r²SCAN", "program": "The DFT code and BoltzTraP2 26.3.1", "known_error": "In our tests on 28 metals, its plasma frequencies missed the measured ones by 13% in the median and were mostly too high, most of all in the magnets Fe and FeSn, at 1.7 and 2.6 times the measured."}, "notes": ["BoltzTraP2 interpolated the bands from 1210 irreducible k-points. The sums over the Fermi surface are at 300 K, without spin–orbit coupling. The plasma frequency is Drude's, unscreened. All electrons are taken to have one mean free path λ, which isn't calculated. Correlations that make electrons heavier are left out."], "values": {"plasma_frequency_eV": 4.54, "rms_fermi_velocity_1e5_m_per_s": 5.58, "resistivity_times_mean_free_path_1e-16_ohm_m2": 15.4, "lowest_plasma_frequency_eV": 3.93, "highest_plasma_frequency_eV": 5.42, "resistivity_times_mean_free_path_along_best_axis_1e-16_ohm_m2": 11.3, "resistivity_times_mean_free_path_along_worst_axis_1e-16_ohm_m2": 19.9}, "structure": {"cell": {"a": 4, "b": 4.601, "c": 11.099}, "sites": [["Ca", "1a", 0, 0, 0], ["Ca", "1b", 0, 0.5, 0.2752], ["Ca", "1c", 0.5, 0, 0.4911], ["Ca", "1d", 0.5, 0.5, 0.7766], ["Ag", "1a", 0, 0, 0.7111], ["Au", "1b", 0, 0.5, 0.558], ["Au", "1c", 0.5, 0, 0.2158], ["Au", "1d", 0.5, 0.5, 0.055]], "relaxed_in": "r²SCAN", "starting_structure": "a calculated one from the Alexandria database"}, "ground_state": {"method": "r²SCAN", "program": "dft", "energy_above_hull_meV_per_atom": 4, "magnetic_order": "none"}, "notes_on_the_results": {"notes": ["The plasma frequency is 5.42 eV along b, 4.13 along c and 3.93 along a, with a root mean square of 4.54. On their own k-mesh, these sums have 0.65 states per eV and atom at the Fermi level.", "The resistivity times λ is 11.3 × 10⁻¹⁶ Ω m² along b, 17.7 along c and 19.9 along a, with a harmonic mean of 15.4."]}, "run_times": {"this_property": ["r²SCAN single point with band energies (8 atoms, 240 k-points, bands at 72 k-points): 33 s on 4 vCPUs (AMD EPYC).", "r²SCAN single point with band energies, 6 runs (8 atoms, 240 k-points): from 13 s (bands at 180 k-points) to 28 s (bands at 1,210 k-points) on 16 vCPUs (AMD EPYC), summing to 2.1 min.", "BoltzTraP2, band interpolation and Boltzmann transport, 4 runs (8 atoms): from 6 s (6 bands, 180 irreducible k-points) to 12 s (8 bands, 1,210 irreducible k-points) on 4 vCPUs (AMD EPYC), summing to 33 s.", "Together these used 38 vCPU-minutes."]}}